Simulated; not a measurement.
{"material": "TiSi on AlN(000-1)", "family": "contacts to nitride semiconductors", "design": {"semiconductor": "AlN", "face": "(000-1)", "contact": "TiSi"}, "name": "TiSi on AlN(000-1)", "semiconductor": "AlN", "semiconductor_face": "(000-1)", "contact": "TiSi", "contact_structure": "FeB type", "contact_space_group": "Pnma", "spin": "none, so any magnetic order is left out", "terminating_element": null, "segregated_element": null, "method": "Periodic cells of alternating semiconductor and contact, each with two interfaces and its own orientation of the contact, which takes the strain. The learned potential PET-MAD chose each cell's endings and arrangement. Our DFT code then relaxed all but the semiconductor's middle in r²SCAN (PAW, 480 eV). A barrier joins r²SCAN's Fermi level to the bulk's HSE06 band edges through the electrostatic potential in that middle, with spin–orbit coupling in the valence edge. It is the named face's, and the interface energy is the mean of that face's and the opposite one's. The interface energy is against the bulk semiconductor and the strained contact, whose strain energy is the learned potential's, at the chemical potentials given, which are in the middle of any range that is left free, and against the pure element for any added atoms. That with no reservoir has each cell at the potentials that favour it least, of those that the two crystals allow. A relaxation has settled once its forces are under 0.12 eV/Å and the next step promises under 0.03 eV, or once they are under 0.35 eV/Å and two steps have gained under 0.03 eV.", "check_against_measurements": {"summary": "This method failed its comparison with measurements on such contacts. Against published electron barriers of 13 contacts on GaN and AlN, it was 1.16 eV off (root mean square), though studies of n-type and p-type layers differ by more than that among themselves. Within one study, the difference between two contacts was 1.00 eV off, which is worse than the 0.42 eV of predicting none. AlGaN₂, BN, most compounds and interface energies are unchecked. That comparison came before the search was made to favour stoichiometric faces, and a rerun of most of its cases was still worse than predicting none. The calculated gaps of GaN and AlN are 3.15 and 5.61 eV, against a measured 3.43 (Liu et al., MRS Proceedings) and 6.02 (Physical Review B 82, 075208, 2010). So these values are this method's, and aren't known to be a real contact's.", "properties": {}}, "notes": ["with one cell, the barrier is that of the arrangement found, and another search could give a different one", "on this polar face the barrier is rough, as the potential's slope in the semiconductor's middle is followed in a straight line to the face", "every interface is clean and at 0 K; the search lets the outer 3 to 4 Å of each crystal mix, which for a reactive metal can take up most or all of the contact, as that may be only 11 Å thick", "the search is short and can miss the lowest arrangement, and the barriers have no image lowering or band bending", "the k-mesh is shifted to leave out the zone's centre, so states at a band's very edge aren't sampled; a negative barrier means that the Fermi level lies in the band, and its size is rough", "VASP supplied the band edges' small steps from the k-mesh to the true extrema, and the spin–orbit shift", "in choosing the cells, any more or less N than a stoichiometric face has was priced at whichever end of the semiconductor's range of chemical potentials favours it least", "the search could add or remove outer atoms, so the element that meets the contact needn't be the one that usually ends this face"], "electron_barrier_eV": 2.49, "hole_barrier_eV": 3.12, "hse06_band_gap_eV": 5.61, "interface_energy_J_per_m2": 2.91, "interface_energy_with_no_reservoir_J_per_m2": 3.1, "values_are": "means over the cells", "cells_without_a_result": 0, "barrier_standard_error_eV": 0.27, "barrier_standard_error_is": "from the 0.27 eV by which such a contact's cells usually scatter", "chemical_potentials_against_the_elements_eV": {"Al": -1.63, "N": -1.63, "Ti": -0.8, "Si": -0.8}, "cells": [{"contact_face": "(001)", "contact_strains_percent": [-1.3, -4.5], "area_angstrom2": 66.8, "formula": "Al72N72Si31Ti33", "electron_barrier_eV": 2.49, "hole_barrier_eV": 3.12, "interface_energy_J_per_m2": 2.91, "rough_electron_barrier_at_the_opposite_face_eV": 2.31, "k_mesh": [4, 4, 1], "largest_force_eV_per_angstrom": 0.096, "relaxation_settled": true, "thickest_mixed_layer_angstrom": 0.0, "contact_atoms": 64, "contact_atoms_over_3.6_angstrom_from_the_semiconductors": 45, "structure_from_the_learned_potential": {"lattice_angstrom": [[6.212, 0.0, 0.0], [0.0, 10.759, 0.0], [-1.605, -4.79, 37.029]], "species": ["Si", "Si", "Si", "Ti", "Ti", "Ti", "Ti", "Ti", "Ti", "Si", "Si", "Ti", "Ti", "Si", "Si", "Ti", "Si", "Si", "Al", "Al", "Al", "Al", "Al", "Al", "Al", "Al", "N", "N", "N", "N", "N", "N", "N", "N", "Al", "Al", "Al", "Al", "Al", "Al", "Al", "Al", "N", "N", "N", "N", "N", "N", "N", "N", "Al", "Al", "Al", "Al", "Al", "Al", "Al", "Al", "N", "N", "N", "N", "N", "N", "N", "N", "Al", "Al", "Al", "Al", "Al", "Al", "Al", "Al", "N", "N", "N", "N", "N", "N", "N", "N", "Al", "Al", "Al", "Al", "Al", "Al", "Al", "Al", "N", "N", "N", "N", "N", "N", "N", "N", "Al", "Al", "Al", "Al", "Al", "Al", "Al", "Al", "N", "N", "N", "N", "N", "N", "N", "N", "Al", "Al", "Al", "Al", "Al", "Al", "Al", "Al", "N", "N", "N", "N", "N", "N", "N", "N", "Al", "Al", "Al", "Al", "Al", "Al", "Al", "Al", "N", "N", "N", "N", "N", "N", "N", "N", "Al", "Al", "Al", "Al", "Al", "Al", "Al", "Al", "N", "N", "N", "N", "N", "N", "N", "N", "Ti", "Si", "Ti", "Ti", "Ti", "Ti", "Si", "Si", "Si", "Ti", "Si", "Si", "Si", "Ti", "Ti", "Ti", "Ti", "Ti", "Ti", "Si", "Si", "Si", "Si", "Si", "Si", "Ti", "Ti", "Ti", "Ti", "Ti", "Ti", "Si", "Si", "Si", "Si", "Si", "Si", "Ti", "Ti", "Ti", "Ti", "Ti", "Ti", "Si", "Si", "Si"], "cartesian_positions_angstrom": [[4.232, 1.129, -15.19], [4.251, 4.615, -15.147], [4.214, 8.251, -15.116], [2.425, 2.879, -15.144], [2.433, 6.45, -15.028], [2.432, 10.054, -15.031], [0.304, 1.028, -13.912], [0.314, 4.779, -13.815], [0.363, 8.205, -13.732], [4.824, 10.036, -13.639], [4.719, 6.48, -13.546], [3.45, 1.176, -12.805], [3.398, 4.464, -12.76], [1.534, 2.831, -12.719], [5.308, 2.878, -12.707], [3.24, 8.391, -12.646], [1.553, 10.218, -12.485], [1.727, 6.326, -12.416], [0.035, 0.006, -10.323], [1.52, 8.035, -10.312], [4.708, 8.036, -10.271], [0.035, 5.379, -10.268], [3.025, 10.714, -10.273], [4.66, 2.722, -10.23], [1.591, 2.702, -10.195], [3.075, 5.463, -10.157], [4.634, 0.87, -9.791], [3.109, 8.907, -9.747], [6.219, 8.972, -9.7], [4.699, 6.264, -9.674], [0.022, 3.598, -9.664], [3.125, 3.641, -9.646], [1.536, 0.915, -9.615], [1.515, 6.298, -9.551], [4.651, 0.883, -7.785], [6.216, 8.97, -7.756], [3.106, 8.944, -7.761], [4.677, 6.273, -7.729], [0.007, 3.592, -7.726], [3.114, 3.602, -7.717], [1.544, 0.899, -7.72], [1.539, 6.285, -7.667], [3.108, 10.742, -7.213], [4.663, 2.673, -7.204], [4.664, 8.07, -7.195], [6.195, 10.76, -7.194], [1.561, 2.697, -7.172], [1.552, 8.088, -7.167], [3.116, 5.392, -7.165], [6.204, 5.37, -7.143], [-0.004, 5.376, -5.239], [1.554, 8.08, -5.252], [-0.007, -0.001, -5.269], [1.556, 2.69, -5.256], [3.113, 5.383, -5.249], [4.661, 8.072, -5.265], [3.11, 10.754, -5.274], [4.661, 2.68, -5.268], [4.659, 6.282, -4.684], [6.209, 8.969, -4.691], [4.655, 0.893, -4.695], [6.21, 3.578, -4.689], [1.554, 6.279, -4.692], [3.11, 8.967, -4.692], [1.554, 0.891, -4.704], [3.111, 3.584, -4.694], [4.659, 6.276, -2.781], [6.212, 8.966, -2.781], [4.659, 0.897, -2.781], [6.212, 3.586, -2.781], [1.553, 6.276, -2.781], [3.106, 8.966, -2.781], [1.553, 0.897, -2.781], [3.106, 3.586, -2.781], [0.0, 5.38, -2.193], [1.553, 8.069, -2.193], [0.0, 0.0, -2.193], [1.553, 2.69, -2.193], [3.106, 5.38, -2.193], [4.659, 8.069, -2.193], [3.106, 10.759, -2.193], [4.659, 2.69, -2.193], [0.0, 5.38, -0.294], [1.553, 8.069, -0.294], [0.0, 0.0, -0.294], [1.553, 2.69, -0.294], [3.106, 5.38, -0.294], [4.659, 8.069, -0.294], [3.106, 10.759, -0.294], [4.659, 2.69, -0.294], [4.659, 6.276, 0.294], [6.212, 8.966, 0.294], [4.659, 0.897, 0.294], [6.212, 3.586, 0.294], [1.553, 6.276, 0.294], [3.106, 8.966, 0.294], [1.553, 0.897, 0.294], [3.106, 3.586, 0.294], [4.659, 6.276, 2.193], [6.212, 8.966, 2.193], [4.659, 0.897, 2.193], [6.212, 3.586, 2.193], [1.553, 6.276, 2.193], [3.106, 8.966, 2.193], [1.553, 0.897, 2.193], [3.106, 3.586, 2.193], [0.0, 5.38, 2.781], [1.553, 8.069, 2.781], [0.0, 0.0, 2.781], [1.553, 2.69, 2.781], [3.106, 5.38, 2.781], [4.659, 8.069, 2.781], [3.106, 10.759, 2.781], [4.659, 2.69, 2.781], [-0.004, 5.384, 4.671], [1.553, 8.068, 4.68], [0.001, -0.004, 4.669], [1.561, 2.691, 4.671], [3.108, 5.38, 4.672], [4.653, 8.074, 4.67], [3.11, 10.754, 4.671], [4.659, 2.69, 4.662], [4.653, 6.287, 5.289], [6.204, 8.96, 5.285], [4.661, 0.9, 5.275], [6.211, 3.584, 5.265], [1.553, 6.268, 5.281], [3.105, 8.965, 5.306], [1.556, 0.894, 5.269], [3.116, 3.589, 5.296], [6.202, 3.577, 7.133], [1.562, 0.885, 7.142], [4.667, 0.905, 7.151], [1.554, 6.255, 7.16], [6.192, 8.951, 7.17], [4.636, 6.309, 7.173], [3.138, 3.599, 7.186], [3.101, 8.971, 7.206], [1.554, 2.687, 7.736], [6.182, 5.365, 7.743], [0.006, 10.752, 7.75], [1.532, 8.042, 7.766], [3.12, 0.027, 7.785], [3.115, 5.392, 7.819], [4.69, 2.681, 7.823], [4.65, 8.089, 7.869], [1.578, 2.691, 9.561], [6.1, 5.392, 9.577], [6.174, 10.752, 9.604], [1.511, 7.953, 9.621], [3.18, 0.059, 9.664], [3.145, 5.44, 9.729], [4.738, 2.645, 9.73], [4.617, 8.123, 9.811], [3.149, 3.565, 10.14], [1.479, 6.171, 10.258], [2.949, 9.034, 10.256], [1.541, 0.852, 10.296], [0.06, 8.996, 10.364], [4.733, 0.868, 10.364], [4.684, 6.336, 10.405], [0.061, 3.581, 10.423], [1.515, 9.732, 11.614], [2.81, 3.454, 11.868], [0.923, 5.104, 11.926], [0.727, 1.86, 11.943], [4.961, 0.005, 12.818], [4.984, 6.916, 12.822], [3.098, 1.603, 13.174], [3.322, 8.812, 13.207], [3.135, 5.318, 13.199], [4.887, 3.466, 13.328], [0.025, 8.855, 14.054], [0.073, 5.28, 14.289], [0.044, 1.653, 14.327], [1.841, 7.107, 14.31], [1.849, 10.594, 14.332], [1.801, 3.455, 14.422], [3.957, 5.245, 15.65], [3.964, 8.844, 15.66], [3.944, 1.683, 15.649], [5.708, 7.079, 15.634], [5.702, 10.607, 15.647], [5.718, 3.468, 15.769], [2.601, 7.048, 16.775], [2.601, 10.639, 16.791], [2.585, 3.463, 16.84], [0.84, 5.288, 16.886], [0.844, 8.841, 16.814], [0.835, 1.641, 16.899], [4.933, 7.053, 18.129], [4.929, 10.635, 18.141], [4.916, 3.46, 18.192], [3.172, 5.264, 18.237], [3.159, 8.842, 18.202], [3.17, 1.663, 18.252], [0.06, 5.244, 19.339], [0.067, 8.852, 19.29], [0.056, 1.676, 19.354], [1.811, 7.046, 19.37], [1.815, 10.64, 19.395], [1.823, 3.461, 19.427], [3.942, 5.245, 20.687], [3.96, 8.838, 20.605], [3.939, 1.679, 20.718], [5.713, 7.049, 20.715], [5.696, 10.638, 20.756], [5.708, 3.463, 20.804]]}, "structure_relaxed_in_r2scan": {"lattice_angstrom": [[6.212, 0.0, 0.0], [0.0, 10.759, 0.0], [-1.342, -4.811, 37.041]], "species": ["Si", "Si", "Si", "Ti", "Ti", "Ti", "Ti", "Ti", "Ti", "Si", "Si", "Ti", "Ti", "Si", "Si", "Ti", "Si", "Si", "Al", "Al", "Al", "Al", "Al", "Al", "Al", "Al", "N", "N", "N", "N", "N", "N", "N", "N", "Al", "Al", "Al", "Al", "Al", "Al", "Al", "Al", "N", "N", "N", "N", "N", "N", "N", "N", "Al", "Al", "Al", "Al", "Al", "Al", "Al", "Al", "N", "N", "N", "N", "N", "N", "N", "N", "Al", "Al", "Al", "Al", "Al", "Al", "Al", "Al", "N", "N", "N", "N", "N", "N", "N", "N", "Al", "Al", "Al", "Al", "Al", "Al", "Al", "Al", "N", "N", "N", "N", "N", "N", "N", "N", "Al", "Al", "Al", "Al", "Al", "Al", "Al", "Al", "N", "N", "N", "N", "N", "N", "N", "N", "Al", "Al", "Al", "Al", "Al", "Al", "Al", "Al", "N", "N", "N", "N", "N", "N", "N", "N", "Al", "Al", "Al", "Al", "Al", "Al", "Al", "Al", "N", "N", "N", "N", "N", "N", "N", "N", "Al", "Al", "Al", "Al", "Al", "Al", "Al", "Al", "N", "N", "N", "N", "N", "N", "N", "N", "Ti", "Si", "Ti", "Ti", "Ti", "Ti", "Si", "Si", "Si", "Ti", "Si", "Si", "Si", "Ti", "Ti", "Ti", "Ti", "Ti", "Ti", "Si", "Si", "Si", "Si", "Si", "Si", "Ti", "Ti", "Ti", "Ti", "Ti", "Ti", "Si", "Si", "Si", "Si", "Si", "Si", "Ti", "Ti", "Ti", "Ti", "Ti", "Ti", "Si", "Si", "Si"], "cartesian_positions_angstrom": [[4.045, 1.191, -15.229], [4.052, 4.763, -15.179], [4.024, 8.339, -15.122], [2.257, 2.965, -15.151], [2.244, 6.556, -15.02], [2.242, 10.151, -15.053], [0.142, 1.117, -13.948], [0.139, 4.853, -13.808], [0.186, 8.303, -13.717], [4.611, 10.144, -13.719], [4.541, 6.566, -13.56], [3.261, 1.288, -12.844], [3.251, 4.503, -12.822], [1.366, 2.908, -12.739], [5.155, 2.932, -12.695], [3.119, 8.487, -12.619], [1.408, 10.306, -12.485], [1.588, 6.41, -12.435], [0.043, -0.005, -10.327], [1.493, 8.021, -10.29], [4.709, 8.043, -10.37], [0.03, 5.378, -10.333], [3.037, 10.737, -10.302], [4.667, 2.716, -10.233], [1.594, 2.703, -10.222], [3.067, 5.457, -10.206], [4.654, 0.87, -9.744], [3.097, 8.918, -9.769], [6.201, 8.968, -9.68], [4.69, 6.273, -9.697], [0.027, 3.602, -9.656], [3.126, 3.628, -9.633], [1.543, 0.92, -9.611], [1.515, 6.281, -9.55], [4.66, 0.882, -7.802], [6.205, 8.966, -7.778], [3.104, 8.944, -7.809], [4.674, 6.278, -7.778], [0.011, 3.597, -7.754], [3.114, 3.603, -7.736], [1.548, 0.9, -7.738], [1.538, 6.278, -7.696], [3.112, 10.738, -7.205], [4.666, 2.676, -7.193], [4.653, 8.069, -7.187], [6.202, 10.754, -7.179], [1.561, 2.697, -7.161], [1.552, 8.086, -7.169], [3.119, 5.394, -7.158], [6.199, 5.376, -7.14], [-0.007, 5.376, -5.254], [1.553, 8.079, -5.269], [-0.005, -0.0, -5.277], [1.556, 2.691, -5.266], [3.113, 5.382, -5.262], [4.656, 8.07, -5.279], [3.11, 10.753, -5.289], [4.662, 2.682, -5.281], [4.659, 6.282, -4.673], [6.208, 8.969, -4.683], [4.656, 0.895, -4.684], [6.211, 3.58, -4.676], [1.553, 6.279, -4.683], [3.108, 8.969, -4.682], [1.556, 0.893, -4.689], [3.112, 3.585, -4.681], [4.659, 6.276, -2.781], [6.212, 8.966, -2.781], [4.659, 0.897, -2.781], [6.212, 3.586, -2.781], [1.553, 6.276, -2.781], [3.106, 8.966, -2.781], [1.553, 0.897, -2.781], [3.106, 3.586, -2.781], [0.0, 5.38, -2.193], [1.553, 8.069, -2.193], [0.0, 0.0, -2.193], [1.553, 2.69, -2.193], [3.106, 5.38, -2.193], [4.659, 8.069, -2.193], [3.106, 10.759, -2.193], [4.659, 2.69, -2.193], [0.0, 5.38, -0.294], [1.553, 8.069, -0.294], [0.0, 0.0, -0.294], [1.553, 2.69, -0.294], [3.106, 5.38, -0.294], [4.659, 8.069, -0.294], [3.106, 10.759, -0.294], [4.659, 2.69, -0.294], [4.659, 6.276, 0.294], [6.212, 8.966, 0.294], [4.659, 0.897, 0.294], [6.212, 3.586, 0.294], [1.553, 6.276, 0.294], [3.106, 8.966, 0.294], [1.553, 0.897, 0.294], [3.106, 3.586, 0.294], [4.659, 6.276, 2.193], [6.212, 8.966, 2.193], [4.659, 0.897, 2.193], [6.212, 3.586, 2.193], [1.553, 6.276, 2.193], [3.106, 8.966, 2.193], [1.553, 0.897, 2.193], [3.106, 3.586, 2.193], [0.0, 5.38, 2.781], [1.553, 8.069, 2.781], [0.0, 0.0, 2.781], [1.553, 2.69, 2.781], [3.106, 5.38, 2.781], [4.659, 8.069, 2.781], [3.106, 10.759, 2.781], [4.659, 2.69, 2.781], [-0.006, 5.384, 4.679], [1.552, 8.069, 4.692], [0.001, -0.001, 4.682], [1.562, 2.689, 4.683], [3.11, 5.38, 4.68], [4.651, 8.078, 4.681], [3.109, 10.756, 4.687], [4.659, 2.686, 4.673], [4.654, 6.288, 5.271], [6.205, 8.965, 5.264], [4.663, 0.902, 5.27], [6.211, 3.585, 5.248], [1.553, 6.266, 5.262], [3.103, 8.968, 5.291], [1.555, 0.896, 5.264], [3.118, 3.59, 5.28], [6.202, 3.576, 7.131], [1.565, 0.886, 7.162], [4.664, 0.9, 7.173], [1.552, 6.249, 7.159], [6.189, 8.954, 7.166], [4.643, 6.313, 7.174], [3.144, 3.601, 7.187], [3.099, 8.98, 7.216], [1.556, 2.702, 7.709], [6.184, 5.357, 7.716], [0.008, 10.749, 7.733], [1.527, 8.038, 7.71], [3.118, 0.028, 7.774], [3.118, 5.394, 7.779], [4.692, 2.683, 7.803], [4.649, 8.09, 7.817], [1.584, 2.721, 9.554], [6.105, 5.384, 9.577], [6.189, 10.746, 9.622], [1.526, 7.966, 9.585], [3.144, 0.023, 9.707], [3.156, 5.457, 9.715], [4.742, 2.631, 9.745], [4.605, 8.126, 9.796], [3.164, 3.587, 10.118], [1.489, 6.184, 10.188], [2.95, 8.996, 10.207], [1.534, 0.911, 10.214], [0.056, 8.973, 10.279], [4.721, 0.854, 10.325], [4.697, 6.343, 10.333], [0.062, 3.584, 10.418], [1.363, 9.507, 11.756], [2.833, 3.508, 11.866], [0.985, 5.243, 11.925], [0.816, 1.807, 11.905], [5.049, 0.101, 12.827], [5.044, 6.974, 12.827], [3.187, 1.701, 13.186], [3.419, 8.906, 13.198], [3.226, 5.34, 13.188], [4.985, 3.532, 13.263], [0.079, 8.929, 14.031], [0.146, 5.338, 14.279], [0.125, 1.738, 14.316], [1.939, 7.177, 14.258], [1.938, 10.675, 14.339], [1.899, 3.526, 14.451], [4.029, 5.324, 15.64], [4.045, 8.926, 15.649], [4.016, 1.752, 15.64], [5.8, 7.15, 15.624], [5.784, 10.691, 15.654], [5.782, 3.543, 15.752], [2.676, 7.128, 16.752], [2.682, 10.713, 16.789], [2.678, 3.538, 16.842], [0.908, 5.352, 16.866], [0.909, 8.927, 16.826], [0.9, 1.73, 16.896], [5.032, 7.122, 18.123], [5.026, 10.714, 18.15], [5.013, 3.535, 18.18], [3.25, 5.343, 18.23], [3.248, 8.914, 18.209], [3.251, 1.74, 18.254], [0.153, 5.316, 19.318], [0.15, 8.926, 19.289], [0.148, 1.751, 19.351], [1.907, 7.123, 19.376], [1.913, 10.717, 19.408], [1.923, 3.538, 19.441], [4.008, 5.313, 20.674], [4.021, 8.924, 20.637], [4.012, 1.757, 20.715], [5.791, 7.118, 20.703], [5.784, 10.716, 20.766], [5.793, 3.54, 20.817]]}}], "notes_on_the_results": {"notes": ["the search could add or remove atoms at the chemical potentials given, as if from a reservoir, and the interface energy includes what that gained; had the two crystals been their only source, with pure elements left over, the same cells would give 3.10 J/m², or less if those elements reacted in turn"]}, "run_times": ["structure search with the learned potential PET-MAD (208 atoms): 887 s on 16 vCPUs (AMD EPYC).", "r²SCAN relaxation in our DFT code (208 atoms): 418 s on 16 vCPUs (AMD EPYC).", "r²SCAN single point in our DFT code (208 atoms): 894 s on 16 vCPUs (AMD EPYC)."]}